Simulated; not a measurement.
{"formula": "NaPuTeSe", "space_group": "R3m", "property": "effective masses", "method": {"name": "r²SCAN+rVV10 without spin–orbit coupling or phonons, as the bare bands' conductivity masses, averaged over each edge's carriers at 300 K", "program": "The DFT code and BoltzTraP2 26.3.1", "known_error": "We have no test on magnets or on bands as narrow as its electrons', whose masses depend strongly on the functional, and whose real carriers often hop as small polarons."}, "notes": ["A carrier's mass is the harmonic mean over directions.", "The distance to the next band is the least at one k-point, among the states within 0.1 eV of the edge.", "The masses are averaged over magnetic domains.", "A density-of-states mass is that of one band with both spins which would hold as many carriers.", "The moments are held in their order, which a real crystal may have lost at 300 K. Another order, even of nearly the same energy, can halve or double a heavy mass.", "The calculated cell is nearly 4 copies of a smaller one. That folds the bands, so the next band can be the same one, brought from another wavevector.", "In reality an actinide's 5f bands are much changed by spin–orbit coupling and by correlation, which are left out, so the figures for any edge that is made of them are only a rough guide.", "The remaining notes are on the crystal's structure and ground state.", "A partly filled 5f shell has several states in r²SCAN, and a calculation can end in one that is up to 0.1 eV per atom above the lowest, with another gap and another ranking of the magnetic orders.", "r²SCAN puts the filled 5f levels of plutonium too high and the empty ones too low, so the real gap may be much wider than r²SCAN's.", "The ground state's two gaps alone don't show whether spin–orbit coupling has inverted the bands.", "With spin–orbit coupling a gap in r²SCAN+rVV10 is usually too narrow, unless the bands are inverted, so it needn't be nearer the real one than the gap without.", "r²SCAN+rVV10 can choose the wrong magnetic order, or give one to a crystal that really has none."], "caution": "Some of these results are doubtful; see the notes after them.", "values": {"electron_mass_mₑ": 13, "electron_masses_by_direction_mₑ": {"in the ab plane": 9.7, "along c": 33}, "electron_density_of_states_mass_mₑ": 14, "effective_density_of_conduction_states_at_300_K_per_cm3": 1.3e+21, "distance_to_the_next_conduction_band_of_its_spin_eV": 0.0, "distance_to_the_conduction_bottom_of_the_other_spin_eV": 1.21, "hole_mass_mₑ": 0.71, "hole_masses_by_direction_mₑ": {"in the ab plane": 0.48, "along c": 33}, "hole_density_of_states_mass_mₑ": 0.9, "effective_density_of_valence_states_at_300_K_per_cm3": 2.2e+19, "distance_to_the_next_valence_band_of_its_spin_eV": 0.08, "distance_to_the_valence_top_of_the_other_spin_eV": 0.89}, "structure": {"cell": {"a": 4.365, "c": 21.287}, "sites": [["Na", "3a", 0, 0, 0], ["Pu", "3a", 0, 0, 0.4884], ["Te", "3a", 0, 0, 0.2419], ["Se", "3a", 0, 0, 0.7503]], "relaxed_in": "r²SCAN+rVV10", "starting_structure": "a calculated one from the Alexandria database"}, "ground_state": {"method": "r²SCAN+rVV10", "program": "dft", "energy_above_hull_meV_per_atom": 7, "magnetic_order": "ferromagnetic", "kind_of_order_is_decided_in_this_method": false}, "notes_on_the_results": {"notes": ["The gap of these bands, 0.45 eV, is well under HSE06's, 1.60, so their edges may be other states than the real ones, or have other shapes.", "The remaining notes are on the crystal's structure and ground state.", "The ground state's moments on plutonium are the spins alone, without the orbital moments that spin–orbit coupling brings. The real moments on plutonium, and their order, may be quite different, or they may vanish.", "The gap depends on the magnetic order: on the k-points of the final runs in r²SCAN+rVV10, an order with opposed spins at +14.0 meV per Pu has a gap about 0.3 eV wider than the given order's.", "A distortion to a lower symmetry strains the crystal by up to 0.2% and shifts atoms by up to 0.01 Å, which is averaged out in the structure that is given."]}, "run_times": {"this_property": ["r²SCAN+rVV10 single point with band energies, 6 runs (16 atoms, 128 k-points, spin-polarised): from 10 min (bands at 261 k-points) to 38 min (bands at 320 k-points) on 16 vCPUs, summing to 2.7 h.", "BoltzTraP2, band interpolation and Boltzmann transport (16 atoms, 16 bands, 797 irreducible k-points): 25 s on 4 vCPUs (AMD EPYC).", "Together these used 44 vCPU-hours."]}}